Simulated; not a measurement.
{"formula": "YPt3P", "space_group": "I4mm", "property": "electric field gradients and quadrupole couplings", "method": {"name": "r²SCAN", "program": "dft", "known_error": "In our tests on 74 crystals, 83 quadrupole couplings of various elements lay typically 10% from the measured ones, and within 25% four times in five, though small ones can be far off."}, "notes": ["The gradients are for atoms at rest. Vzz is the tensor's principal value of largest size. A site's number counts its element's sites in the structure's order.", "Spin–orbit coupling is left out, which can move the gradients at and beside Pt. In our tests it moved some heavy elements' by next to nothing, and Bi's in Bi₂Se₃ by over half."], "caution": "Some of these results are doubtful; see the notes after them.", "structure": {"cell": {"a": 3.981, "c": 10.926}, "sites": [["Y", "2a", 0, 0, 0], ["Pt", "2a", 0, 0, 0.418], ["Pt", "4b", 0, 0.5, 0.2374], ["P", "2a", 0, 0, 0.6216]], "relaxed_in": "r²SCAN", "starting_structure": "a calculated one from the Alexandria database"}, "values": {"sites": {"Y": {"Vzz_1e21_V_per_m2": 2.39, "asymmetry": 0.0}, "Pt1": {"Vzz_1e21_V_per_m2": null}, "Pt2": {"Vzz_1e21_V_per_m2": null}, "P": {"Vzz_1e21_V_per_m2": -2.43, "asymmetry": 0.0, "Vzz_axis": "along c (towards a neighbouring Pt)"}}}, "ground_state": {"method": "r²SCAN", "program": "dft", "energy_above_hull_meV_per_atom": 0, "magnetic_order": "none"}, "notes_on_the_results": {"notes": ["In 10²¹ V/m², Vzz comes out as −18.3 (asymmetry 0.00) at Pt1 and +3.03 (asymmetry 0.65) at Pt2. That isn't given as a value, since it's what is left of large parts that cancel, on which our codes have disagreed.", "By Löwdin's projections, P's p orbital along the axis of Vzz holds 1.22 electrons, and the two across it 1.20 each on average. These counts move charge from anions to cations, so they compare only between sites with like neighbours, and to about 0.03 electron. In our tests an imbalance of under 0.2 electron followed the gradient poorly.", "At Y, a coarser mesh of k-points may change the gradient by up to a quarter, or by 0.04 × 10²¹ V/m² where it is small."]}, "run_times": {"this_property": ["r²SCAN single point with electric field gradients, 2 runs (5 atoms): 25 s (2,048 k-points) and 46 s (4,608 k-points) on 4 vCPUs (Intel Xeon).", "r²SCAN single point (5 atoms, 972 k-points): 17 s on 4 vCPUs (Intel Xeon).", "Together these used 5.9 vCPU-minutes."]}}